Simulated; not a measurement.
{"formula": "MgGaF6", "space_group": "Fm-3m", "property": "phonon spectrum", "method": {"name": "harmonic phonons by finite displacements in r²SCAN", "program": "The DFT code for the forces and phonopy 4.13 for the interpolation, with our own scripts for the force constants and sums", "known_error": "In our tests on crystals that r²SCAN makes magnetic metals, the highest optical frequency at Γ, without any longitudinal shift, was typically 4% from the measured one and at worst 19% (12 crystals), but it gave a stable ferromagnet (hcp Co) a large imaginary mode in two programs."}, "notes": ["The force constants are from frozen waves at 3 distinct wavevectors, on a superlattice that is at least 10 Å across. The softest waves were calculated again with more k-points.", "The electrons are smeared by 0.15 eV, which weakens any anomaly that comes from the Fermi surface.", "The sums over the modes are given whether or not the crystal survives to each temperature, and leave out anharmonicity, thermal expansion, the electrons' part and the spins' part.", "The k-points can move a metal's low modes far: in our tests a denser mesh raised one by half in one metal, and made a large imaginary one real in another.", "The spectrum is that of this magnetic state, and weak moments that the real metal lacks could hide an instability.", "An instability that the Fermi surface causes between the calculated wavevectors could be missed, as could a weak one to a uniform strain.", "The Debye temperature is that of a Debye spectrum with the same mean frequency, and can lie far from the usual one, which rests on the sound waves.", "The dispersion's lines are in the reciprocal axes of the conventional cell, and run from Γ up to the wave that doubles the primitive cell. A point with * is interpolated, which is least sure for the lowest branches, and can make a real mode imaginary.", "The remaining notes are on the crystal's structure and ground state.", "r²SCAN can give a metal moments that are too large, or that the real one lacks, and can choose the wrong order."], "caution": "Some of these results are doubtful; see the notes after them.", "values": {"has_imaginary_modes": false, "highest_frequency_cm-1": 612, "optical_frequencies_at_gamma_cm-1": [29, 29, 29, 157, 157, 157, 199, 199, 199, 248, 248, 248, 285, 285, 285, 436, 436, 564, 564, 564, 612], "frequencies_at_zone_boundary_cm-1": {"X": [29, 67, 67, 115, 116, 138, 138, 140, 140, 163, 185, 185, 198, 198, 251, 290, 290, 298, 420, 454, 556, 560, 560, 572], "L": [88, 95, 95, 108, 108, 116, 158, 160, 160, 187, 187, 201, 217, 217, 223, 243, 243, 279, 491, 491, 523, 523, 553, 601]}, "dispersion_cm-1": {"(ζ, 0, 0)": {"ζ = 0": [0, 0, 0, 29, 29, 29, 157, 157, 157, 199, 199, 199, 248, 248, 248, 285, 285, 285, 436, 436, 564, 564, 564, 612], "ζ = 1/4*": [25, 25, 30, 46, 46, 79, 152, 158, 158, 194, 197, 197, 242, 242, 249, 271, 286, 286, 434, 453, 553, 564, 564, 609], "ζ = 1/2*": [31, 47, 47, 77, 77, 134, 138, 159, 159, 179, 193, 193, 226, 226, 250, 256, 287, 287, 428, 481, 530, 562, 562, 600], "ζ = 3/4*": [30, 62, 62, 109, 109, 123, 132, 157, 157, 166, 187, 187, 208, 208, 250, 278, 289, 289, 422, 471, 538, 561, 561, 586], "ζ = 1": [29, 67, 67, 115, 116, 138, 138, 140, 140, 163, 185, 185, 198, 198, 251, 290, 290, 298, 420, 454, 556, 560, 560, 572]}, "(ζ, ζ, 0)": {"ζ = 0": [0, 0, 0, 29, 29, 29, 157, 157, 157, 199, 199, 199, 248, 248, 248, 285, 285, 285, 436, 436, 564, 564, 564, 612], "ζ = 1/4*": [37, 43, 50, 59, 73, 90, 147, 159, 159, 190, 196, 197, 237, 241, 244, 265, 277, 286, 442, 459, 549, 556, 563, 607], "ζ = 1/2*": [69, 71, 86, 91, 109, 134, 138, 160, 162, 173, 188, 194, 219, 224, 231, 243, 267, 289, 454, 491, 522, 543, 561, 596], "ζ = 3/4*": [58, 93, 96, 101, 109, 120, 141, 143, 153, 174, 175, 187, 205, 211, 240, 265, 280, 295, 450, 457, 547, 547, 558, 583], "ζ = 1": [29, 67, 67, 115, 116, 138, 138, 140, 140, 163, 185, 185, 198, 198, 251, 290, 290, 298, 420, 454, 556, 560, 560, 572]}, "(ζ, ζ, ζ)": {"ζ = 0": [0, 0, 0, 29, 29, 29, 157, 157, 157, 199, 199, 199, 248, 248, 248, 285, 285, 285, 436, 436, 564, 564, 564, 612], "ζ = 1/8*": [37, 39, 39, 41, 41, 52, 153, 158, 158, 196, 196, 199, 245, 245, 246, 279, 279, 285, 442, 442, 560, 560, 562, 610], "ζ = 1/4*": [55, 62, 62, 76, 76, 101, 143, 159, 159, 190, 190, 199, 236, 236, 240, 265, 265, 283, 458, 458, 549, 549, 559, 606], "ζ = 3/8*": [75, 83, 83, 101, 101, 127, 141, 160, 160, 186, 186, 200, 224, 224, 230, 250, 250, 280, 478, 478, 534, 534, 554, 602], "ζ = 1/2": [88, 95, 95, 108, 108, 116, 158, 160, 160, 187, 187, 201, 217, 217, 223, 243, 243, 279, 491, 491, 523, 523, 553, 601]}}, "density_of_states": {"bin_width_cm-1": 40, "percent_of_modes": [1, 8, 13, 14, 15, 10, 9, 6, 0, 0, 1, 6, 2, 11, 5, 1]}, "mean_frequency_cm-1": 258, "mean_frequency_by_element_cm-1": {"Mg": 298, "Ga": 201, "F": 261}, "debye_temperature_of_the_mean_frequency_K": 495, "widest_gap_cm-1": 122, "branch_groups": [{"branches": 18, "range_cm-1": [0, 298], "kinetic_energy_percent": {"F": 71, "Ga": 15, "Mg": 14}}, {"branches": 2, "range_cm-1": [420, 491], "kinetic_energy_percent": {"F": 88, "Mg": 11}}, {"branches": 3, "range_cm-1": [522, 564], "kinetic_energy_percent": {"F": 83}}, {"branches": 1, "range_cm-1": [572, 612], "kinetic_energy_percent": {"F": 94}}], "zero_point_energy_meV_per_atom": 48.0, "vibrational_free_energy_meV_per_atom": {"50 K": 48, "100 K": 45, "200 K": 30, "298 K": 7, "600 K": -105, "1000 K": -311}, "vibrational_entropy_J_per_K_mol_atoms": {"50 K": 2.6, "100 K": 8.5, "200 K": 19.1, "298 K": 27.1, "600 K": 43.0, "1000 K": 55.4}, "isochoric_heat_capacity_J_per_K_mol_atoms": {"50 K": 5.3, "100 K": 11.9, "200 K": 18.5, "298 K": 21.3, "600 K": 23.9, "1000 K": 24.5}, "isochoric_specific_heat_at_298_K_J_per_g_K": 0.819, "mean_on_site_force_constant_N_per_m": {"Mg": 145, "Ga": 237, "F": 112}, "rms_displacement_along_one_axis_at_298_K_Å": {"Mg": 0.09, "Ga": 0.085, "F": 0.158}, "rms_displacement_along_one_axis_at_0_K_Å": {"Mg": 0.053, "Ga": 0.041, "F": 0.075}}, "structure": {"cell": {"a": 7.678}, "sites": [["Mg", "4a", 0, 0, 0], ["Ga", "4b", 0.5, 0.5, 0.5], ["F", "24e", 0.2556, 0, 0]], "relaxed_in": "r²SCAN", "starting_structure": "a calculated one from the Alexandria database"}, "ground_state": {"method": "r²SCAN", "program": "dft", "energy_above_hull_meV_per_atom": 138, "magnetic_order": "ferromagnetic"}, "notes_on_the_results": {"notes": ["The zone's boundary is listed only where a wave doubles the cell. The softest mode there has 100% of its kinetic energy on F, and moves the atoms mostly across the wavevector. F moves furthest.", "It's calculated as a metal, without LO–TO splitting, so if the real crystal has a gap, the top of each band of modes may be too low.", "The forces are those of its calculated ferromagnetic order at 0 K.", "The remaining notes are on the crystal's structure and ground state.", "The crystal's carriers and moments are those of holes in its anions' p bands. A functional without exact exchange spreads such holes too far, and so can a hybrid on the same symmetric structure. A real crystal would probably trap them, on single anions or in bonds between two, and not be a magnetic metal."]}, "run_times": {"this_property": ["r²SCAN single point (8 atoms, 10×10×10 k-mesh, spin-polarised): 19 s on 4 vCPUs (Intel Xeon).", "r²SCAN single point, 16 runs (spin-polarised): from 15 s (8 atoms, 10×10×10 k-mesh) to 4.3 min (16 atoms, 1,372 k-points) on 16 vCPUs, summing to 26 min.", "phonopy, phonon spectrum and thermal properties from given force constants (8 atoms): 2 s on 4 vCPUs (AMD EPYC).", "phonopy, phonon density of states from given force constants (8 atoms): 2 s on 4 vCPUs (AMD EPYC).", "phonopy, phonon dispersion from given force constants (8 atoms): 2 s on 4 vCPUs (AMD EPYC).", "Together these used 6.9 vCPU-hours."]}}